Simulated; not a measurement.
{"formula": "BP", "space_group": "R-3m", "property": "large polarons", "method": {"name": "r²SCAN, by Fröhlich's model and Feynman's solution of it, from the band masses, the Born charges and the vibrations at Γ", "program": "dft", "known_error": "In our tests on six simple semiconductors and halides, the electrons' coupling lay within 20% of the value that follows from measurements in five (listed by Devreese, arXiv:cond-mat/0004497) and was half of it in CuCl (whose measured phonon we took from memory), and holes, edges of d or f bands and compounds of Pb, Bi or Po weren't tested."}, "notes": ["Masses are in electron masses, at the polar phonons' energy from each band edge, and α is the Fröhlich coupling. The model leaves out short-range forces, which can trap a carrier whatever its α.", "Here k is in the reciprocal vectors of the cell that is given."], "caution": "Some of these results are doubtful; see the notes after them.", "structure": {"cell": {"a": 3.213, "c": 15.731}, "sites": [["B", "6c", 0, 0, 0.0564], ["P", "6c", 0, 0, 0.43]], "relaxed_in": "r²SCAN", "starting_structure": "a calculated one from the Alexandria database"}, "values": {"electron_frohlich_coupling": 0.02, "electron_polaron_binding_meV": 1.6, "electron_polaron_mass_m_e": 0.32, "hole_frohlich_coupling": 0.015, "hole_polaron_binding_meV": 1.3, "hole_polaron_mass_m_e": 0.26, "mean_longitudinal_polar_phonon_meV": 82}, "ground_state": {"method": "r²SCAN", "program": "dft", "energy_above_hull_meV_per_atom": 107, "magnetic_order": "none"}, "notes_on_the_results": {"notes": ["ε∞ is 9.30 and ε₀ is 9.53, and 1/ε∞ − 1/ε₀, as a mean over directions, is 0.00246. The longitudinal polar modes that screen most lie between 79 and 95 meV.", "Electrons, at a point near k = (0, 0.44, 1.22): the conductivity mass is 0.32, and α uses ⟨√m⟩² = 0.42. Summed over the polar modes, α is 0.02, and with a mean phonon of 82 meV the length √(ħ/2mω) is 10.5 Å. The polaron is bound by 1.6 meV, and its mass is 0.32. With the band's anisotropy, the coupling is taken to add to the polaron's mass as α = 0.03 would in a round band. By direction and band, the masses run from about 0.17 to 2.5 or more, so one mass stands for them only roughly.", "Holes, at Γ: the conductivity mass is 0.26, and α uses ⟨√m⟩² = 0.36. Summed over the polar modes, α is 0.02, and with a mean phonon of 83 meV the length √(ħ/2mω) is 11.3 Å. The polaron is bound by 1.3 meV, and its mass is 0.26. With the band's anisotropy, the coupling is taken to add to the polaron's mass as α = 0.03 would in a round band. By direction and band, the masses run from about 0.11 to 0.86 or more, so one mass stands for them only roughly.", "With so narrow a calculated gap, ε∞ and a light band's mass can be far off, and the polarons' values with them.", "The remaining notes are on the crystal's structure and ground state.", "The crystal lies 107 meV per atom above another structure of this formula, a measured one (COD 9008835) in space group F-43m.", "At its size, the gap in r²SCAN is typically 20 to 40% too narrow, by our tests, and can be under half the real one."]}, "run_times": {"this_property": ["r²SCAN DFPT Γ-point phonons, permittivity and Born charges with their ground state (4 atoms, 338 k-points, further k-points of its own for the field's response): 21 s on 4 vCPUs (Intel Xeon).", "r²SCAN single point with band energies, 3 runs (4 atoms, 500 k-points): from 5 s (bands at 1 k-point) to 8 s (bands at 197 k-points) on 4 vCPUs (Intel Xeon), summing to 20 s.", "Together these used 2.7 vCPU-minutes."]}}